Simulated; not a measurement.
{"material": "amorphous Tb₀.₈La₀.₂O₁.₅ on GaN", "family": "amorphous insulators on GaN and silicon carbide", "design": {"channel": "GaN", "host": "Tb", "guest": "La", "share": 0.2, "nitrogen": 0}, "what": "one cell of amorphous Tb₀.₈La₀.₂O₁.₅", "formula": "La8Tb32O60", "method": "Quenched from the melt with the learned potential PET-MAD, which also gave the vibrations, and relaxed with its cell in r²SCAN (our DFT code). The gap with vibrations is from one snapshot, so its difference from the gap at rest is noisy. A gap is at Γ. It passes over one filled level for every 20 anions, and up to as many empty ones that are spread over fewer than ten atoms. The optical permittivity is from r²SCAN in VASP.", "check_against_measurements": {"summary": "Barriers for holes were compared with 18 photoemission values from three groups, mostly of simple oxides on GaN. A change of insulator within one group's values was 0.63 eV off, against 1.03 eV for predicting no change, but among the metal oxides alone it was hardly better than predicting no change. Barriers for electrons failed the same check (1.6 eV off, no better than no change), and oxynitrides, the interface's own dipole and the other properties are unchecked.", "properties": {"barrier for holes": {"bar": "missed, with an error in a change of 0.63 eV, where 0.5 was allowed and predicting no change gives 1.03", "least_change_taken_as_resolved": "0.65 eV"}}, "failed": {"barrier for electrons": "an error in a change of 1.63 eV, against a bar of 0.50 and 1.60 for predicting no change"}}, "known_limit": "Against 12 measured cases on GaN and SiC, ten of this method's conduction edges were within about 0.8 eV, as often high as low. MgO's was about 3 eV too low, and that of an oxide of Al and Ti 1.5 eV too high. So a change in the barrier for electrons between insulators was no better than predicting none. Where our DFT code holds a lanthanide's 4f shell in the core, it uses pslibrary's PAW files with an added f projector. That projector was set by agreement with VASP, so a repeat in VASP isn't wholly independent.", "caveats": ["The learned potential treated Tb as Y. DFT has Tb with its 4f shell in the core, so the edges leave out any 4f levels.", "By our own rule, a cell is partly crystallised if its cations' strongest Bragg peak is over half a perfect crystal's. Glassy ones have 0.15 to 0.4 of it, and some lie between.", "The hybrid's gaps of these glasses can miss those of real films by about 2 eV either way. Silica's is 9.9 eV against a measured 8.9 (Afanas'ev and Stesmans, 2000), and MgO's barriers on GaN are 2.3 eV for holes and 0.1 for electrons, against a measured 1.2 and 2.8 (Supardan and colleagues, 2019)."], "quench_ps": 14.1, "partly_crystallised": true, "density_g_cm3": 7.54, "optical_permittivity_zz": 3.953, "gap_ev": {"r2scan": 3.963, "hse06": 4.937, "dielectric_dependent_pbe0": 5.694, "dielectric_dependent_pbe0_with_vibrations": 5.411}, "cations": {"La": {"anions_around": 6.25, "median_bond_angstrom": 2.438}, "Tb": {"anions_around": 6.062, "median_bond_angstrom": 2.3}}, "largest_force_left_ev_angstrom": 0.016, "structure_from_learned_potential": {"lattice_angstrom": [[11.593, 0.0, 0.0], [0.0, 11.593, 0.0], [0.0, 0.0, 11.593]], "sites_fractional": [["O", 0.4048, 0.467, 0.0047], ["Tb", 0.8536, 0.5937, 0.2198], ["Tb", 0.2067, 0.2695, 0.5166], ["Tb", 0.0231, 0.6658, 0.9709], ["O", 0.1063, 0.0234, 0.1189], ["O", 0.4487, 0.9008, 0.6307], ["O", 0.3265, 0.1491, 0.5861], ["Tb", 0.9304, 0.3708, 0.4852], ["La", 0.2277, 0.1216, 0.2527], ["Tb", 0.2001, 0.4293, 0.9997], ["O", 0.709, 0.9268, 0.5632], ["O", 0.3305, 0.3384, 0.3849], ["Tb", 0.2328, 0.7443, 0.7568], ["Tb", 0.603, 0.0072, 0.6964], ["O", 0.2124, 0.8932, 0.6236], ["O", 0.3993, 0.0891, 0.3546], ["O", 0.2886, 0.2618, 0.1149], ["O", 0.5617, 0.3982, 0.3441], ["Tb", 0.4824, 0.2356, 0.4526], ["O", 0.7541, 0.4088, 0.8338], ["Tb", 0.8963, 0.3917, 0.9837], ["La", 0.332, 0.5454, 0.4764], ["O", 0.2515, 0.3408, 0.8439], ["O", 0.9984, 0.5298, 0.1093], ["O", 0.8612, 0.4048, 0.3017], ["Tb", 0.7486, 0.0802, 0.4565], ["O", 0.8644, 0.7471, 0.0968], ["Tb", 0.6391, 0.5072, 0.4827], ["O", 0.2331, 0.7218, 0.4162], ["Tb", 0.3117, 0.0249, 0.722], ["O", 0.2142, 0.4712, 0.1806], ["O", 0.2708, 0.4128, 0.614], ["Tb", 0.7137, 0.7098, 0.9761], ["O", 0.9575, 0.8101, 0.5908], ["O", 0.7385, 0.5298, 0.0746], ["O", 0.886, 0.1788, 0.5176], ["O", 0.6378, 0.0227, 0.0535], ["Tb", 0.9354, 0.8824, 0.7958], ["O", 0.2069, 0.605, 0.9162], ["O", 0.0547, 0.3025, 0.0641], ["O", 0.6421, 0.1614, 0.3252], ["Tb", 0.9187, 0.1899, 0.7058], ["Tb", 0.0631, 0.1352, 0.9685], ["O", 0.7383, 0.1316, 0.7693], ["Tb", 0.1804, 0.6419, 0.2487], ["O", 0.0077, 0.0342, 0.7077], ["La", 0.9688, 0.8863, 0.1969], ["O", 0.6069, 0.1565, 0.5732], ["O", 0.5372, 0.3079, 0.113], ["La", 0.5493, 0.7234, 0.6849], ["O", 0.3792, 0.5931, 0.2641], ["O", 0.7042, 0.6379, 0.3384], ["Tb", 0.3959, 0.4023, 0.2084], ["O", 0.0937, 0.8208, 0.8695], ["O", 0.092, 0.5113, 0.384], ["O", 0.6385, 0.855, 0.8322], ["O", 0.5886, 0.6004, 0.8807], ["O", 0.0511, 0.3064, 0.6274], ["O", 0.9148, 0.9978, 0.9546], ["Tb", 0.6111, 0.4239, 0.9707], ["O", 0.3519, 0.8241, 0.895], ["O", 0.5186, 0.3984, 0.5974], ["O", 0.9646, 0.7202, 0.3308], ["O", 0.4703, 0.0559, 0.8298], ["O", 0.5226, 0.3138, 0.8384], ["Tb", 0.0594, 0.3808, 0.2406], ["Tb", 0.7689, 0.1176, 0.9568], ["Tb", 0.1148, 0.4609, 0.718], ["Tb", 0.6527, 0.2994, 0.6994], ["O", 0.9661, 0.5274, 0.5999], ["La", 0.0388, 0.9814, 0.5149], ["Tb", 0.6906, 0.3148, 0.2281], ["O", 0.9921, 0.5018, 0.8581], ["La", 0.3958, 0.2017, 0.9647], ["O", 0.7642, 0.2767, 0.0578], ["Tb", 0.4126, 0.6433, 0.9527], ["O", 0.4862, 0.8565, 0.3396], ["O", 0.8703, 0.9537, 0.3706], ["La", 0.7945, 0.7806, 0.4682], ["Tb", 0.0593, 0.6646, 0.5015], ["O", 0.5018, 0.6422, 0.4899], ["Tb", 0.2215, 0.9088, 0.0105], ["O", 0.7693, 0.3975, 0.5816], ["O", 0.223, 0.0678, 0.8926], ["O", 0.3775, 0.0036, 0.0891], ["O", 0.7178, 0.6427, 0.609], ["O", 0.9288, 0.2322, 0.8845], ["O", 0.3913, 0.6196, 0.7548], ["Tb", 0.3969, 0.4256, 0.7507], ["O", 0.541, 0.7525, 0.0766], ["O", 0.13, 0.7705, 0.1168], ["O", 0.1761, 0.9675, 0.3766], ["Tb", 0.8323, 0.5496, 0.7309], ["Tb", 0.3323, 0.8899, 0.459], ["La", 0.5316, 0.0149, 0.2287], ["O", 0.862, 0.7067, 0.8504], ["Tb", 0.5107, 0.9202, 0.9591], ["O", 0.0897, 0.241, 0.3656], ["O", 0.1796, 0.6198, 0.6352], ["Tb", 0.531, 0.6947, 0.2723]]}, "structure_after_r2scan": {"lattice_angstrom": [[11.814, -0.468, 0.213], [-0.468, 11.712, 0.117], [0.213, 0.117, 11.415]], "sites_fractional": [["O", 0.4132, 0.4708, 0.0074], ["Tb", 0.8468, 0.5817, 0.2198], ["Tb", 0.1939, 0.2731, 0.5304], ["Tb", 0.0154, 0.6671, 0.9647], ["O", 0.1058, 0.0261, 0.116], ["O", 0.4182, 0.8912, 0.6347], ["O", 0.3156, 0.1561, 0.584], ["Tb", 0.9241, 0.4126, 0.4968], ["La", 0.2349, 0.1183, 0.2541], ["Tb", 0.2126, 0.4297, 0.0064], ["O", 0.6799, 0.9128, 0.5539], ["O", 0.323, 0.328, 0.3875], ["Tb", 0.2618, 0.7361, 0.7657], ["Tb", 0.5935, 0.008, 0.6975], ["O", 0.1866, 0.8726, 0.6311], ["O", 0.3921, 0.0718, 0.3593], ["O", 0.2849, 0.2636, 0.1165], ["O", 0.5617, 0.3835, 0.3457], ["Tb", 0.4738, 0.2304, 0.458], ["O", 0.7511, 0.3936, 0.8443], ["Tb", 0.8959, 0.3798, 0.9925], ["La", 0.3121, 0.5462, 0.4555], ["O", 0.2588, 0.3152, 0.8625], ["O", 0.0047, 0.5346, 0.1205], ["O", 0.8651, 0.402, 0.3105], ["Tb", 0.7353, 0.0763, 0.4519], ["O", 0.8627, 0.7375, 0.0931], ["Tb", 0.6264, 0.5026, 0.484], ["O", 0.234, 0.7228, 0.394], ["Tb", 0.2935, 0.0214, 0.7122], ["O", 0.2144, 0.4731, 0.1934], ["O", 0.2594, 0.4219, 0.621], ["Tb", 0.7294, 0.7713, 0.9595], ["O", 0.9532, 0.846, 0.5809], ["O", 0.7497, 0.4674, 0.0996], ["O", 0.8716, 0.1828, 0.5155], ["O", 0.6577, 0.9829, 0.0494], ["Tb", 0.9963, 0.8944, 0.7697], ["O", 0.1868, 0.5795, 0.8819], ["O", 0.0596, 0.3105, 0.0645], ["O", 0.6321, 0.1541, 0.3269], ["Tb", 0.9175, 0.1934, 0.7025], ["Tb", 0.078, 0.147, 0.9636], ["O", 0.7325, 0.1296, 0.7719], ["Tb", 0.1389, 0.6347, 0.2472], ["O", 0.0416, 0.0716, 0.6794], ["La", 0.9707, 0.8812, 0.1954], ["O", 0.6006, 0.1533, 0.573], ["O", 0.5406, 0.2957, 0.1078], ["La", 0.5478, 0.7368, 0.6544], ["O", 0.41, 0.5763, 0.2597], ["O", 0.7069, 0.6383, 0.3408], ["Tb", 0.4039, 0.3963, 0.2104], ["O", 0.1217, 0.8126, 0.87], ["O", 0.0871, 0.4949, 0.3971], ["O", 0.6169, 0.8565, 0.8242], ["O", 0.6364, 0.6119, 0.8981], ["O", 0.0323, 0.3341, 0.6268], ["O", 0.9328, 0.9947, 0.929], ["Tb", 0.6136, 0.4281, 0.9706], ["O", 0.3543, 0.7999, 0.9317], ["O", 0.5117, 0.3807, 0.5996], ["O", 0.9719, 0.7119, 0.3357], ["O", 0.4568, 0.0498, 0.8253], ["O", 0.5168, 0.3215, 0.8381], ["Tb", 0.0569, 0.3636, 0.2513], ["Tb", 0.7867, 0.1004, 0.9571], ["Tb", 0.1004, 0.4903, 0.7197], ["Tb", 0.6488, 0.2949, 0.7035], ["O", 0.963, 0.5711, 0.6097], ["La", 0.0189, 0.027, 0.4786], ["Tb", 0.6966, 0.3119, 0.2241], ["O", 0.9615, 0.5143, 0.8585], ["La", 0.3923, 0.2003, 0.9607], ["O", 0.796, 0.2297, 0.0873], ["Tb", 0.4561, 0.6465, 0.96], ["O", 0.4793, 0.8576, 0.3382], ["O", 0.8611, 0.9582, 0.3617], ["La", 0.8015, 0.7791, 0.472], ["Tb", 0.0785, 0.7202, 0.5193], ["O", 0.4944, 0.6319, 0.4861], ["Tb", 0.2208, 0.9072, 0.0141], ["O", 0.7595, 0.4197, 0.5929], ["O", 0.219, 0.0557, 0.8876], ["O", 0.3803, 0.0123, 0.0877], ["O", 0.7083, 0.6469, 0.6089], ["O", 0.9381, 0.232, 0.8841], ["O", 0.4164, 0.6177, 0.7686], ["Tb", 0.3909, 0.4242, 0.749], ["O", 0.5587, 0.7569, 0.0814], ["O", 0.1152, 0.7715, 0.1154], ["O", 0.1594, 0.9533, 0.3713], ["Tb", 0.815, 0.5626, 0.7457], ["Tb", 0.3248, 0.8942, 0.4481], ["La", 0.5325, 0.0159, 0.2254], ["O", 0.8782, 0.7362, 0.8379], ["Tb", 0.502, 0.9225, 0.9608], ["O", 0.0954, 0.2114, 0.3689], ["O", 0.1962, 0.6322, 0.6248], ["Tb", 0.5418, 0.7008, 0.2773]]}, "run_times": ["r²SCAN and HSE06 on the channel's crystal in our DFT code (4 atoms): 11 s on 16 vCPUs (Intel Xeon).", "melt, quench and vibrations of the glass with PET-MAD, 6 runs (100 atoms): 1,936 to 3,171 s each on 4 vCPUs (AMD EPYC).", "r²SCAN relaxation of the glass in our DFT code, 6 runs (100 atoms): 165 to 871 s each on 16 vCPUs (AMD EPYC, Intel Xeon).", "levels of the glass in our DFT code, once with HSE06 and twice with dielectric-dependent PBE0, 6 runs (100 atoms): 283 to 722 s each on 16 vCPUs (AMD EPYC, Intel Xeon).", "melt and quench of the insulator on the channel with PET-MAD, 10 runs (277 atoms): 1,294 to 1,531 s each on 16 vCPUs (AMD EPYC).", "r²SCAN relaxation of the stack in our DFT code, 10 runs (367 atoms): 445 to 1,188 s each on 16 vCPUs (AMD EPYC, Intel Xeon)."]}